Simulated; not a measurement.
{"formula": "AgZn2In2", "space_group": "P4/mbm", "property": "orbital make-up of the electronic states", "method": {"name": "r²SCAN, with Löwdin's projections of the states", "program": "our DFT code", "known_error": "In our tests on 61 crystals, our DFT code and VASP agreed within 0.05 eV on a centre and 1 point on a share nine times in ten, but another choice of orbitals often changes a share by 10 to 60% of itself, and typically moves a centre by 0.1 eV, or by 0.3 for an early metal's d and 0.7 for a metal's p."}, "notes": ["Our DFT code projects the states on free atoms' orbitals, made orthogonal by Löwdin's method, and our own script averages over energy, so counts and shares are approximate.", "A shell's centre is the mean energy of the middle 80% of its filled states, over all its element's atoms, and its marks are the means around their 10% and 90% points. Its count includes its share of the bonds, so a formally empty shell has one too.", "In our tests against measurement (in arXiv:1505.05245 and arXiv:2007.11150), r²SCAN put the d states of Zn and Cd 1.6 to 3.2 eV too high.", "Energies are from the Fermi level, and states are counted down to −12 eV, or −17 for Zn 3d, In 5s and In 5p. A shell may have gaps between its marks, so its centre is a mean and needn't be a level. Weight in a distant band can pull a mark far out, and the centre too.", "Densities of states are of both spins, and are converged to about 5%, except beside narrow peaks and in dips. Those at the Fermi level are averaged over about 0.1 eV, so beside a steep edge they take in its tail.", "The rest of the states lies in shells that aren't named, such as most elements' outer s, or in no orbital, as between the atoms. Most metals' empty p shells aren't projected on, so their neighbours' counts and shares take in part of that weight.", "These states are calculated without spin–orbit coupling, which would split In 5p."], "structure": {"cell": {"a": 6.873, "c": 4.193}, "sites": [["Ag", "2a", 0, 0, 0], ["Zn", "4g", 0.1315, 0.6315, 0], ["In", "4h", 0.3257, 0.8257, 0.5]], "relaxed_in": "r²SCAN", "starting_structure": "a calculated one from the Alexandria database"}, "values": {"filled_shells": {"Ag 4d": {"electrons_per_atom": 9.8, "centre_eV": -5.08, "lower_mark_eV": -6.0, "upper_mark_eV": -4.2}, "Zn 3d": {"electrons_per_atom": 10.0, "centre_eV": -7.77, "lower_mark_eV": -8.1, "upper_mark_eV": -7.4}, "In 5s": {"electrons_per_atom": 1.5, "centre_eV": -5.01, "lower_mark_eV": -8.7, "upper_mark_eV": -1.2}, "In 5p": {"electrons_per_atom": 2.4, "centre_eV": -3.57, "lower_mark_eV": -7.7, "upper_mark_eV": -0.6}}, "states_at_the_fermi_level_per_eV_per_atom": 0.3, "mean_states_per_eV_per_atom_in_ranges_from_the_fermi_level": {"−1.5 to 0 eV": 0.34, "−0.3 to 0 eV": 0.32, "0 to 0.3 eV": 0.32, "0 to 1.5 eV": 0.33}, "shares_at_the_fermi_level_percent": {"In 5p": 50, "In 5s": 13, "Ag 4d": 3, "Zn 3d": 1, "the rest": 33}, "states_at_the_fermi_level_per_eV_per_atom_of_its_element": {"Ag 4d": 0.04, "Zn 3d": 0.008, "In 5s": 0.1, "In 5p": 0.38}}, "ground_state": {"method": "r²SCAN", "program": "our DFT code", "energy_above_hull_meV_per_atom": 115, "magnetic_order": "none"}, "notes_on_the_results": {"notes": ["Within 1.5 eV of the Fermi level the density of states, per eV and atom and averaged over about 0.1 eV, is highest (0.38) at +1.10 eV. Within 1.5 eV of the Fermi level it is lowest (0.30) at +0.45 eV."]}, "run_times": {"this_property": ["Our DFT code, r²SCAN single point with density of states (10 atoms, 225 k-points, 1,600-point k-mesh for the density of states): 26 s on 16 vCPUs (Intel Xeon)."]}}